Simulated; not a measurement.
{"formula": "Cu2MnSnSe4", "space_group": "I-42m", "property": "a calculation that gave no result", "of": {"calculation": "spin-polarised G₀W₀", "settings": {"start": "HSE06"}}, "method": {"name": "spin-polarised G₀W₀, for the crystal as relaxed in r²SCAN", "program": "VASP 6.6.1"}, "notes": ["The remaining notes are on the crystal's structure and ground state.", "r²SCAN can choose the wrong magnetic order, or give one to a crystal that really has none."], "caution": "The crystal's structure or ground state is in some doubt; see the notes after the results.", "structure": {"cell": {"a": 5.764, "c": 11.408}, "sites": [["Cu", "4d", 0, 0.5, 0.25], ["Mn", "2a", 0, 0, 0], ["Sn", "2b", 0, 0, 0.5], ["Se", "8i", 0.2468, 0.2468, 0.1362]], "relaxed_in": "r²SCAN", "starting_structure": "a calculated one from the Materials Project"}, "ground_state": {"method": "r²SCAN", "program": "our DFT code", "energy_above_hull_meV_per_atom": 12, "magnetic_order": "antiferromagnetic"}, "notes_on_the_results": {"notes": ["In so large a cell the basis's effect is found with parallel spins, and with those r²SCAN+U left no gap.", "The remaining notes are on the crystal's structure and ground state.", "The ground state's band edges weren't searched for again with spin–orbit coupling, so its gap with that may be too wide.", "Calculated moments can open a gap as narrow as this crystal's in one that is really a metal, as r²SCAN's do in TaSe₂, though a real gap may also be wider."]}, "run_times": {"this_calculation": ["VASP, ground state for G₀W₀, unfinished (8 atoms, 4 k-points): 13 min on 16 vCPUs (AMD EPYC)."]}}